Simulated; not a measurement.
{"title": "The residual resistivity of Rh (fcc) with Sn on sites of Rh, 12.0 for each 100 of all its sites", "composition, at.%": {"Rh": 88.0, "Sn": 12.0}, "the perfect crystal": "Rh (fcc), Fm-3m (225)", "series": ["The residual resistivity of Rh (fcc) with Sn on sites of Rh", "The residual resistivity of Rh (fcc) with defects, about 12 for each 100 of all the crystal's sites", "The residual resistivity of metals with Sn on sites of the host, about 12 for each 100 of all the crystal's sites"], "method": "The Kubo–Greenwood formula, summed by our own script on the levels and velocities of plane-wave PAW DFT in VASP 6.6.1, in r²SCAN, PBEsol and LDA, all on structures that PBEsol relaxed at 400 eV on 2×2×2 k-points. Each method has one self-consistent run on each cell, on 8 other inequivalent k-points, at 400 eV, with a Gaussian smearing of 0.1 eV and the PBE PAW datasets Rh and Sn. The runs have no spin, and no moments were tried. A periodic cell conducts perfectly by itself, so each one's conductivity, as a mean over directions, was summed with an added scattering rate η of 0.1 to 0.5 eV (a Lorentzian's half width), and fitted to 1/(ρ + aη) + cη. The result is the cells' mean ρ, and the extrapolation is our own. The atoms are at rest, so it leaves out phonons, as well as grain boundaries, surfaces, spin–orbit coupling and localisation beyond the cell.", "structures found by": "Three supercells of different shapes each had 208 Rh sites. In each, 25 random Rh atoms were replaced by Sn. Each cell was shaken and relaxed on the learned potential PET-MAD, and PBEsol then relaxed its atoms and its cell. The disorder is frozen in, and wasn't annealed. We didn't calculate whether the crystal would hold so much, or would hold it in this form, so a real film may instead have other defects, clusters or a second phase.", "our tests": "We compared about 680 of our results with about 3 defects for each 100 sites, in PBEsol, with the dilute limit by another method and program, which they needn't match exactly. In hosts with ample carriers, about 530 defects with no spin gave a median of 0.99 times that limit, with four fifths between 0.78 and 1.22 times, and all between 0.3 and 2.5. Another 70 weak scatterers, whose limit is under 5 µΩ·cm, gave 0.8 to 2.3 times, and 34 that were run with spin 0.2 to 1.9. In semimetals and other hosts with few carriers, 46 gave 0.1 to 3.3 times. That leaves out the cases that we call unresolved and ten whose guests lay in another place, and no larger amount was compared. The functionals share these errors, so their spread is no bound on them.", "lab check": "This method narrowly passed its lab check on crystals. r²SCAN (or PBEsol, for three with moments) was off by a factor of 1.32 on average, where our limit for passing is 1.35, against the measured residual resistivities of 21 crystals with 2 to 26% of vacancies or solutes. It gave 0.6 to 1.3 times the measured value, but 3.5 times for one nitride whose perfect crystal is unstable. It put in the right order all ten pairs that differ only in amount, and whose measured values differ by over 20%. None had interstitials or exchanged atoms, and none was of NiAl, TiN, Ru, Mo, Rh or Ir.", "results": {"r²SCAN": {"the residual resistivity, in µΩ·cm": 45.2, "the same from each cell alone, µΩ·cm": [44.2, 44.1, 47.2], "the same from η of 0.2 to 0.6 eV, µΩ·cm": 45.4, "the same for the perfect crystal, which should give zero, µΩ·cm": 0.3, "states at the Fermi level, per eV and atom": 1.1, "the perfect crystal's states there": 1.1}, "PBEsol": {"the residual resistivity, in µΩ·cm": 44.3, "the same from each cell alone, µΩ·cm": [43.5, 43.2, 46.2], "the same from η of 0.2 to 0.6 eV, µΩ·cm": 44.5, "the same for the perfect crystal, which should give zero, µΩ·cm": 0.3, "states at the Fermi level, per eV and atom": 1.2, "the perfect crystal's states there": 1.2}, "LDA": {"the residual resistivity, in µΩ·cm": 44.0, "the same from each cell alone, µΩ·cm": [43.2, 43.0, 45.9], "the same from η of 0.2 to 0.6 eV, µΩ·cm": 44.2, "the same for the perfect crystal, which should give zero, µΩ·cm": 0.3, "states at the Fermi level, per eV and atom": 1.2, "the perfect crystal's states there": 1.2}}, "the methods' range, as % of their mean": 3, "the resistivity over the number of defects for each 100 of all the sites, µΩ·cm": {"r²SCAN": 3.8, "PBEsol": 3.7, "LDA": 3.7}, "each element's rough share of the states at the Fermi level within the atoms' spheres, in r²SCAN, %": {"Rh": 98, "Sn": 2}, "the relaxed cells, in PBEsol": {"density, g/cm³": 12.3, "the perfect crystal's density, g/cm³": 12.7, "swelling over the perfect crystal with as many sites, % by volume (unsure by 0.5 points or more)": 5.3, "the largest principal strain of any cell against the perfect crystal, at equal volumes, % (unsure by up to 2 points)": 0.3, "rms move of the atoms from their sites, Å": 0.09, "shortest and typical distance from an atom of the first element to the nearest of the second, Å": {"Sn–Sn": [2.81, 3.0], "Sn–Rh": [2.6, 2.66], "Rh–Rh": [2.59, 2.64]}}, "the first cell": {"vectors, Å": [[3.841, -9.625, 9.595], [3.825, -7.703, -11.51], [13.42, 5.776, 0.011]], "atoms, Å": [["Rh", 17.17, -3.87, -9.63], ["Rh", 17.19, -5.82, -7.68], ["Rh", 17.19, -7.72, -5.73], ["Rh", 15.29, -11.47, -3.84], ["Rh", 17.21, -9.56, -3.81], ["Rh", 19.17, -7.71, -3.79], ["Rh", 17.16, -11.53, -1.95], ["Rh", 11.48, -5.87, -9.56], ["Rh", 13.37, -3.84, -9.5], ["Rh", 15.28, -1.95, -9.54], ["Rh", 9.58, -9.65, -7.65], ["Rh", 11.51, -7.72, -7.66], ["Rh", 13.45, -5.82, -7.63], ["Rh", 15.32, -3.87, -7.64], ["Rh", 9.59, -11.56, -5.74], ["Rh", 11.51, -9.61, -5.78], ["Rh", 13.4, -7.71, -5.75], ["Rh", 15.32, -5.82, -5.74], ["Rh", 17.18, -3.88, -5.79], ["Rh", 9.62, -13.45, -3.8], ["Rh", 11.5, -11.51, -3.86], ["Rh", 13.39, -9.62, -3.85], ["Rh", 15.3, -7.71, -3.88], ["Rh", 17.22, -5.79, -3.83], ["Rh", 9.55, -15.36, -1.92], ["Rh", 11.51, -13.48, -1.92], ["Rh", 13.35, -11.49, -1.94], ["Rh", 15.31, -9.52, -1.96], ["Rh", 17.23, -7.67, -1.9], ["Rh", 17.29, -9.54, 0.04], ["Rh", 19.2, -7.63, 0.04], ["Rh", 5.71, -7.66, -9.64], ["Rh", 9.61, -3.79, -9.61], ["Rh", 7.7, -7.78, -7.63], ["Rh", 9.62, -5.84, -7.61], ["Rh", 13.46, -1.9, -7.62], ["Rh", 15.31, 0.0, -7.7], ["Rh", 7.75, -9.69, -5.75], ["Rh", 9.61, -7.74, -5.76], ["Rh", 11.51, -5.87, -5.68], ["Rh", 13.49, -3.88, -5.72], ["Rh", 15.34, -1.9, -5.74], ["Rh", 7.74, -11.58, -3.83], ["Rh", 9.65, -9.62, -3.87], ["Rh", 11.52, -7.72, -3.81], ["Rh", 13.4, -5.79, -3.86], ["Rh", 15.33, -3.84, -3.83], ["Rh", 7.66, -13.39, -1.93], ["Rh", 9.66, -11.51, -1.96], ["Rh", 11.47, -9.6, -1.92], ["Rh", 13.41, -7.74, -1.92], ["Rh", 17.26, -3.85, -1.93], ["Rh", 7.67, -15.44, 0.03], ["Rh", 11.56, -11.51, 0.0], ["Rh", 13.37, -9.55, 0.03], ["Rh", 15.31, -7.73, 0.04], ["Rh", 17.27, -5.76, 0.04], ["Rh", 13.36, -11.56, 1.93], ["Rh", 15.38, -9.57, 1.99], ["Rh", 17.25, -7.68, 1.88], ["Rh", 3.76, -7.7, -7.7], ["Rh", 5.75, -5.77, -7.68], ["Rh", 7.69, -3.85, -7.64], ["Rh", 7.69, -5.76, -5.8], ["Rh", 9.57, -3.85, -5.7], ["Rh", 11.55, -1.94, -5.71], ["Rh", 13.42, -0.04, -5.76], ["Rh", 5.71, -9.65, -3.81], ["Rh", 7.73, -7.7, -3.9], ["Rh", 9.58, -5.85, -3.89], ["Rh", 11.55, -3.86, -3.89], ["Rh", 13.42, -1.95, -3.84], ["Rh", 15.32, -0.04, -3.8], ["Rh", 5.71, -11.57, -1.91], ["Rh", 9.64, -7.68, -1.9], ["Rh", 11.59, -5.84, -1.91], ["Rh", 13.37, -3.85, -1.91], ["Rh", 15.27, -1.98, -1.91], ["Rh", 7.61, -11.5, 0.03], ["Rh", 9.6, -9.63, 0.03], ["Rh", 11.49, -7.68, 0.03], ["Rh", 13.39, -5.8, 0.04], ["Rh", 15.28, -3.84, 0.06], ["Rh", 7.64, -13.47, 1.94], ["Rh", 9.59, -11.51, 1.93], ["Rh", 11.48, -9.61, 1.9], ["Rh", 13.43, -7.67, 1.9], ["Rh", 15.36, -5.77, 1.9], ["Rh", 17.24, -3.86, 1.96], ["Rh", 15.41, -7.65, 3.85], ["Rh", 17.24, -5.76, 3.82], ["Rh", 3.81, -5.8, -5.76], ["Rh", 5.72, -3.83, -5.83], ["Rh", 7.61, -1.96, -5.74], ["Rh", 3.78, -7.73, -3.81], ["Rh", 7.6, -3.83, -3.83], ["Rh", 9.58, -1.97, -3.8], ["Rh", 11.63, 0.0, -3.84], ["Rh", 13.44, 1.94, -3.8], ["Rh", 5.74, -7.71, -1.9], ["Rh", 7.68, -5.88, -1.88], ["Rh", 11.51, -1.91, -1.87], ["Rh", 13.44, -0.01, -1.9], ["Rh", 5.71, -9.63, 0.05], ["Rh", 7.67, -7.68, 0.05], ["Rh", 9.61, -5.82, 0.07], ["Rh", 11.57, -3.89, 0.05], ["Rh", 13.41, -1.94, 0.01], ["Rh", 15.28, -0.03, 0.0], ["Rh", 5.76, -11.49, 1.91], ["Rh", 7.68, -9.62, 1.9], ["Rh", 9.58, -7.71, 1.94], ["Rh", 11.48, -5.77, 1.95], ["Rh", 13.42, -3.86, 1.94], ["Rh", 15.31, -1.91, 1.97], ["Rh", 7.65, -11.52, 3.81], ["Rh", 9.57, -9.62, 3.77], ["Rh", 11.47, -7.66, 3.76], ["Rh", 13.46, -5.75, 3.78], ["Rh", 15.35, -3.82, 3.75], ["Rh", 13.48, -7.64, 5.68], ["Rh", 15.39, -5.83, 5.74], ["Rh", 3.81, -3.84, -3.83], ["Rh", 5.67, -1.89, -3.93], ["Rh", 7.65, 0.01, -3.97], ["Rh", 3.74, -5.78, -1.93], ["Rh", 11.6, 1.96, -1.94], ["Rh", 13.48, 3.84, -1.89], ["Rh", 5.79, -5.82, 0.07], ["Rh", 7.75, -3.8, -0.03], ["Rh", 11.6, 0.02, 0.06], ["Rh", 13.46, 1.91, 0.02], ["Rh", 5.77, -7.71, 1.95], ["Rh", 7.67, -5.76, 1.93], ["Rh", 9.59, -3.9, 1.99], ["Rh", 11.61, -1.92, 2.01], ["Rh", 13.44, 0.01, 1.95], ["Rh", 5.77, -9.63, 3.79], ["Rh", 7.63, -7.69, 3.8], ["Rh", 9.56, -5.78, 3.84], ["Rh", 11.51, -3.83, 3.82], ["Rh", 13.45, -1.88, 3.87], ["Rh", 15.35, 0.0, 3.83], ["Rh", 5.76, -11.54, 5.79], ["Rh", 7.58, -9.68, 5.75], ["Rh", 15.4, -1.77, 5.77], ["Rh", 11.45, -7.77, 7.62], ["Rh", 13.45, -5.79, 7.63], ["Rh", 15.4, -3.82, 7.69], ["Rh", 1.91, -3.88, -1.91], ["Rh", 3.77, -1.92, -1.91], ["Rh", 5.62, 0.0, -1.87], ["Rh", 3.74, -3.88, 0.08], ["Rh", 5.74, -1.92, 0.06], ["Rh", 7.71, -0.04, 0.0], ["Rh", 9.62, 1.86, 0.09], ["Rh", 3.84, -5.74, 1.94], ["Rh", 5.77, -3.86, 1.91], ["Rh", 7.64, -1.96, 1.99], ["Rh", 9.61, 0.05, 2.01], ["Rh", 11.51, 1.88, 1.97], ["Rh", 3.86, -7.64, 3.8], ["Rh", 5.79, -5.78, 3.82], ["Rh", 7.67, -3.87, 3.82], ["Rh", 9.58, -1.94, 3.84], ["Rh", 11.51, -0.05, 3.87], ["Rh", 5.82, -7.67, 5.75], ["Rh", 7.63, -5.71, 5.74], ["Rh", 9.54, -3.81, 5.74], ["Rh", 11.45, -1.91, 5.74], ["Rh", 5.77, -9.61, 7.72], ["Rh", 7.6, -7.68, 7.74], ["Rh", 9.5, -5.74, 7.66], ["Rh", 1.92, -1.94, 0.02], ["Rh", 3.82, -0.06, 0.0], ["Rh", 5.74, 1.87, -0.04], ["Rh", 1.89, -3.94, 1.89], ["Rh", 3.89, -1.94, 1.89], ["Rh", 5.82, -0.06, 1.93], ["Rh", 3.9, -3.87, 3.82], ["Rh", 3.94, -5.79, 5.75], ["Rh", 3.9, -7.64, 7.68], ["Rh", 0.08, 0.0, -0.01], ["Sn", 15.33, -13.57, -2.0], ["Sn", 19.17, -9.63, -1.88], ["Sn", 15.34, -11.35, 0.02], ["Sn", 7.77, -5.86, -9.56], ["Sn", 5.72, -9.68, -7.92], ["Sn", 11.48, -3.95, -7.57], ["Sn", 5.76, -11.63, -5.68], ["Sn", 15.31, -5.76, -1.89], ["Sn", 9.52, -13.37, 0.02], ["Sn", 5.73, -7.79, -5.8], ["Sn", 7.68, -9.61, -1.93], ["Sn", 13.45, -9.64, 3.83], ["Sn", 5.74, -5.77, -3.83], ["Sn", 9.67, -4.02, -1.99], ["Sn", 17.27, -3.81, 5.75], ["Sn", 19.16, -7.71, 3.85], ["Sn", 5.62, -3.88, -1.75], ["Sn", 7.54, -1.79, -2.02], ["Sn", 9.71, 0.18, -2.0], ["Sn", 3.82, -7.69, 0.01], ["Sn", 9.7, -1.92, 0.24], ["Sn", 9.44, -7.8, 5.76], ["Sn", 11.49, -5.77, 5.76], ["Sn", 13.56, -3.73, 5.79], ["Sn", 11.45, 3.86, 0.0]]}, "run_times": ["relaxations with the learned potential PET-MAD, and not DFT, 4 runs (208 atoms): 25 to 39 s each on 4 vCPUs (AMD EPYC, Intel Xeon).", "PBEsol relaxation, in VASP, 4 runs (208 atoms): 1,520 to 3,484 s each on 32 vCPUs (AMD EPYC, Intel Xeon).", "r²SCAN single point with optical matrix elements, in VASP, 6 runs (208 atoms): 2,583 to 9,565 s each on 32 vCPUs (AMD EPYC).", "PBEsol single point with optical matrix elements, in VASP, 6 runs (208 atoms): 1,540 to 4,259 s each on 32 vCPUs (AMD EPYC, Intel Xeon).", "LDA single point with optical matrix elements, in VASP, 6 runs (208 atoms): 1,987 to 5,614 s each on 32 vCPUs (AMD EPYC, Intel Xeon)."]}